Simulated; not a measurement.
{"formula": "NbRu2Ir", "space_group": "P4/mmm", "property": "Bader charges", "method": {"name": "r²SCAN, with Bader's analysis of the density", "program": "our DFT code", "known_error": "In our tests on over 100 crystals, our DFT code's and VASP's mean charges of an element differed by 0.01 e in the median, and by about 0.3 e at most, in perchlorates, where our DFT code's match a calculation with all the electrons."}, "notes": ["A Bader charge is not an oxidation state: in a salt it's usually smaller, and in an alloy it also counts how the atoms share the space.", "Our own script averages the atoms' charges, and gives any maximum of the density on a bond between two like atoms of a non-metal or metalloid to those atoms.", "Electrons between the atoms, as in an electride, count as an atom's unless the density has a maximum there.", "The values leave out spin–orbit coupling."], "structure": {"cell": {"a": 3.881, "c": 3.878}, "sites": [["Nb", "1a", 0, 0, 0], ["Ru", "2e", 0, 0.5, 0.5], ["Ir", "1c", 0.5, 0.5, 0]], "relaxed_in": "r²SCAN", "starting_structure": "a calculated one from the Open Quantum Materials Database"}, "values": {"mean_charges_e": {"Nb": 1.47, "Ru": -0.28, "Ir": -0.91}, "mean_basin_volumes_Å3": {"Nb": 11.6, "Ru": 14.8, "Ir": 17.3}}, "ground_state": {"method": "r²SCAN", "program": "our DFT code", "energy_above_hull_meV_per_atom": 7, "magnetic_order": "none"}, "run_times": {"this_property": ["Our DFT code, r²SCAN single point with Bader charges (4 atoms, 3,456 k-points): 19 s on 4 vCPUs (AMD EPYC)."]}}